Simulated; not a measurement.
{"formula": "ErPa4O10", "space_group": "I4/m", "property": "magnetic ground state among collinear orders", "method": {"name": "r²SCAN", "program": "our DFT code", "known_error": "On compounds of Ce, Yb and the actinides in our tests, it told rightly whether a magnet has a net moment or is an antiferromagnet in 29 of 41, and gave moments to 30 of 43 that have no magnetic order. Its competing phases and elements may have used any of our builds. Put on one zero, their energies agreed within 0.13 meV per atom in nine of ten, but about one magnetic run in fifty ended in another state."}, "notes": ["The moments are spins alone, and a site's is that within a sphere whose radius is about 0.4 of its atom's shortest bond.", "The values with spin–orbit coupling rest on a further run, with no atom moved and the spins started along c. All the others leave it out. That run, and the one without it on the same k-points, are VASP's in r²SCAN, since our DFT code can't add it with our PAW files that hold 4f electrons in the core. VASP's hold them there too.", "The polarisation is averaged over about 0.1 eV.", "Few compounds of Pa have been made, so a missing competing phase is likelier than usual.", "Er is calculated as trivalent, with its 4f electrons held in the core, so their moment and levels are left out. Its PAW file is pslibrary's, regenerated with an added f projector that was set by agreement with VASP.", "A partly filled 5f shell has several states in r²SCAN, and a calculation can end in one that is up to 0.1 eV per atom above the lowest, with another gap and another ranking of the magnetic orders.", "The moments on protactinium are the spins alone, without the orbital moment, which opposes the spin and is usually as large or larger. The real moments on protactinium, and their order, may be quite different, or they may vanish.", "The ground state's values with spin–orbit coupling are our DFT code's without it, plus the changes that VASP finds in r²SCAN, since our DFT code can't add it with our PAW files that hold 4f electrons in the core.", "r²SCAN can give a metal moments that are too large, or that the real one lacks, and can choose the wrong order."], "caution": "Some of these results are doubtful; see the notes after them.", "values": {"magnetic_order_without_4f_moments": "ferromagnetic", "kind_of_order_is_decided_in_this_method": true, "net_moment_without_4f_moments_μB_per_formula_unit": 3.0, "magnetisation_without_4f_moments_T": 0.18, "site_moments_without_4f_moments_μB": {"Pa": 0.57}, "spin_polarisation_at_fermi_level_percent_without_4f_moments": 97, "whole_band_gap_of_the_insulating_spin_eV": 4.33, "with_spin_orbit": {"sizes_of_spin_moments_without_4f_moments_μB": {"Pa": 0.42}, "net_spin_moment_without_4f_moments_μB_per_formula_unit": 2.18}, "without_it_on_the_same_k_points": {"sizes_of_spin_moments_without_4f_moments_μB": {"Pa": 0.57}, "net_spin_moment_without_4f_moments_μB_per_formula_unit": 3.0}, "list_of_orders": [{"order": "parallel spins", "energy_meV_per_magnetic_atom": 0}, {"order": "spins opposed in 1/4 of the Pa–Pa pairs at 3.82 Å and 2/5 at 3.85 Å", "energy_meV_per_magnetic_atom": 8.3}, {"order": "spins opposed in half of the Pa–Pa pairs at 3.82 Å and none at 3.85 Å", "energy_meV_per_magnetic_atom": 8.3}, {"order": "spins opposed in half of the Pa–Pa pairs at 3.82 Å and 4/5 at 3.85 Å (0.4 μB on Pa)", "energy_meV_per_magnetic_atom": 14.6}, {"order": "spins opposed in all of the Pa–Pa pairs at 3.82 Å and none at 3.85 Å (0.3 μB on Pa)", "energy_meV_per_magnetic_atom": 26}]}, "structure": {"cell": {"a": 8.567, "c": 5.427}, "sites": [["Er", "2a", 0, 0, 0], ["Pa", "8h", 0.2018, 0.3995, 0], ["O", "4d", 0, 0.5, 0.25], ["O", "16i", 0.0991, 0.2018, 0.2505]], "relaxed_in": "r²SCAN", "starting_structure": "a guess, made by putting other elements into another crystal's structure, and relaxing or resizing it with learned potentials"}, "ground_state": {"method": "r²SCAN", "program": "our DFT code", "energy_above_hull_meV_per_atom": 0}, "notes_on_the_results": {"notes": ["By their coarse meshes of k-points, the list's energies can be several meV off.", "This is the lowest state found from 11 collinear starts. The list's distances and energies, per Pa, are from rougher runs with fewer k-points, on the structure relaxed from parallel spins. With the two compared states relaxed and with the full k-points, the best other state of short period (spins opposed in half of the pairs at 3.82 Å and none at 3.85 Å) lies 11.8 meV per Pa higher. An order that turns over less often, as with two layers up and two down, or unevenly, as with one spin in four, lies closer to parallel spins, at +8.2 meV per Pa with the full k-points, but isn't counted as the best other state. The list leaves out further states, from +20 up.", "It is a half-metal, with its gap in the minority spin. r²SCAN puts the filled 5f levels of protactinium too high and the empty ones too low, which can close a gap, and then makes its magnetic order and spin polarisation unreliable. Such salts are usually insulators, so the real crystal may well have a gap.", "Spin–orbit coupling takes the ground state's density of states at the Fermi level from 0.32 to 0.49 per eV per atom."]}}